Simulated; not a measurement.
{"formula": "HfTa3Ga2", "space_group": "Fmm2", "property": "orbital make-up of the electronic states", "method": {"name": "r²SCAN, with Löwdin's projections of the states", "program": "our DFT code", "known_error": "In our tests on 61 crystals, our DFT code and VASP agreed within 0.05 eV on a centre and 1 point on a share nine times in ten, but another choice of orbitals often changes a share by 10 to 60% of itself, and typically moves a centre by 0.1 eV, or by 0.3 for an early metal's d and 0.7 for a metal's p."}, "notes": ["Our DFT code projects the states on free atoms' orbitals, made orthogonal by Löwdin's method, and our own script averages over energy, so counts and shares are approximate.", "A shell's centre is the mean energy of the middle 80% of its filled states, over all its element's atoms, and its marks are the means around their 10% and 90% points. Its count includes its share of the bonds, so a formally empty shell has one too.", "Energies are from the Fermi level, and states are counted down to −17 eV. A shell may have gaps between its marks, so its centre is a mean and needn't be a level. Weight in a distant band can pull a mark far out, and the centre too.", "Densities of states are of both spins, and are converged to about 5%, except beside narrow peaks and in dips. Those at the Fermi level are averaged over about 0.1 eV, so beside a steep edge they take in its tail.", "The rest of the states lies in shells that aren't named, such as most elements' outer s, or in no orbital, as between the atoms. Most metals' empty p shells aren't projected on, so their neighbours' counts and shares take in part of that weight.", "These states are calculated without spin–orbit coupling, which would split Hf 5d and Ta 5d."], "structure": {"cell": {"a": 5.136, "b": 9.044, "c": 8.941}, "sites": [["Hf", "4a", 0, 0, 0], ["Ta", "4a", 0, 0, 0.3143], ["Ta", "8c", 0, 0.1541, 0.6539], ["Ga", "8b", 0.25, 0.25, 0.4025]], "relaxed_in": "r²SCAN", "starting_structure": "a calculated one from the Open Quantum Materials Database"}, "values": {"filled_shells": {"Hf 5d": {"electrons_per_atom": 3.1, "centre_eV": -2.09, "lower_mark_eV": -5.5, "upper_mark_eV": -0.6}, "Ta 5d": {"electrons_per_atom": 4.0, "centre_eV": -1.99, "lower_mark_eV": -4.8, "upper_mark_eV": -0.7}, "Ga 4s": {"electrons_per_atom": 1.0, "centre_eV": -7.44, "lower_mark_eV": -9.7, "upper_mark_eV": -2.9}, "Ga 4p": {"electrons_per_atom": 2.5, "centre_eV": -3.29, "lower_mark_eV": -7.2, "upper_mark_eV": -1.2}}, "states_at_the_fermi_level_per_eV_per_atom": 0.51, "mean_states_per_eV_per_atom_in_ranges_from_the_fermi_level": {"−1.5 to 0 eV": 0.75, "−0.3 to 0 eV": 0.41, "0 to 0.3 eV": 0.5, "0 to 1.5 eV": 0.58}, "shares_at_the_fermi_level_percent": {"Ta 5d": 66, "Hf 5d": 20, "Ga 4p": 5, "the rest": 9}, "states_at_the_fermi_level_per_eV_per_atom_of_its_element": {"Hf 5d": 0.6, "Ta 5d": 0.66, "Ga 4s": 0.006, "Ga 4p": 0.083}}, "ground_state": {"method": "r²SCAN", "program": "our DFT code", "energy_above_hull_meV_per_atom": 21, "magnetic_order": "none"}, "notes_on_the_results": {"notes": ["Within 1.5 eV of the Fermi level the density of states, per eV and atom and averaged over about 0.1 eV, is highest (1.75) at −1.45 eV. It stays above half of that from −2.28 to −1.12 eV, which reaches beyond those 1.5 eV. Within 1.5 eV of the Fermi level it is lowest (0.29) at −0.35 eV."]}, "run_times": {"this_property": ["Our DFT code, r²SCAN single point with density of states (6 atoms, 9×9×9 k-mesh, 17×17×17 k-mesh for the density of states): 39 s on 16 vCPUs (AMD EPYC)."]}}